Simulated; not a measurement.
{"fragment": "NO", "formula": "NO", "covered_by": "Cl*, 10 in the cell, or 8.9 a nm²", "face": "Mo(110)", "about": "Part of a network of reactions for the thermal atomic layer deposition of Mo on itself. The slab was cut from the crystal at rev-vdW-DF2's lattice (a = 3.149 Å), and is 6.7 Å thick, with its lowest 50% of atoms held. In rev-vdW-DF2's tests of this slab with Cl, CO and an adatom, a finer k-mesh than the energies' moved an energy of adsorption by up to 0.03 eV (1.5%), a wider cell (where the site was the same) by 0.02 eV (0.8%), and more held layers by 0.02 eV (0.9%), where the percentages are of those energies' mean size. ", "method": "Plane-wave PAW DFT in our DFT code. rev-vdW-DF2 made the structures and vibrations, from starts that learned potentials proposed, and r²SCAN+rVV10, optB88-vdW and RPBE are single points on those structures. optB88-vdW is close kin to rev-vdW-DF2, so their agreement shows little. RPBE has no dispersion, so it binds large fragments too weakly, to the slab and to each other. A star marks what is adsorbed. Energies are electronic, with no zero-point energy unless they say so. PET-MAD ran with D3 dispersion. The slab is Mo64, with its lowest 32 atoms held, in a cell of 1.12 nm² by 22.5 Å, with a dipole correction. Its k-mesh is 2×2 shifted for structures and 3×3 for energies, which are extrapolated from a Gaussian smearing of 0.2 eV. Each energy had a search for lower electronic states. rev-vdW-DF2's also tested for a magnet, and the other methods have spin only where it found one. In a bond or a structure the slab's atoms are marked (s) and the layer's (l), and z is from the slab's highest atom under the layer alone. Atoms count as bonded within 1.22 times the sum of their covalent radii plus 0.1 Å, and hollows of different stacking aren't told apart. Wavenumbers are with the slab held still, so by the reduced mass the stretch of a bond to one of its atoms is too low, by up to about half where that atom is much the lighter. The layer is held still too, so the stretch of a heavy atom's bond to one of its light atoms can be several times too low. The layer's copies are spectators, and whatever the equation names is added to them. Every structure has that same count, which stay whole on the slab but are arranged anew, and its energy is taken against the layer alone, as its own search arranged it, which needn't be the lowest way. What is added can squeeze the spectators into the rest of a small cell, which can cost more than on a wide face at this coverage. Only a metal atom that is added, bare or in a complex, may bond to spectators, and not if one of its ligands is their like. Any other bond to one counts as another species, and so as another step. Whether such a layer would form, or last at a process's temperature, isn't tested here.", "the_layer_alone_in_rev-vdW-DF2": {"copies_by_their_bonds": {"Cl to 3 Mo": 10}}, "known_errors": ["Against 9 binding energies of H, O and small molecules on Ru, Rh and Ir, derived from measurements, the mean absolute error was 0.33 eV (29% of the mean size) in rev-vdW-DF2, 0.49 (43%) in r²SCAN+rVV10, 0.33 (29%) in optB88-vdW and 0.29 (25%) in RPBE. In rev-vdW-DF2, all of them were too strong. RPBE's error is mostly that of NH₃ and two alkanes, which it binds too weakly or not at all. In rev-vdW-DF2, 7 differences between them of over 0.2 eV (0.61 on average) were 25% off, and 100% had the right sign. So rev-vdW-DF2 missed our pass mark (0.2 eV and 25%, with differences under 50% off and 85% right in sign). Trends between faces are barely tested. No measured case had a halogen, a precursor or a large ligand, or was on Mo or a compound.", "That check is of clean faces. Among spectators only two values were checked, water's binding among O on Ru and CO's barrier to burning among O on Rh (with 0.44 of a layer, against the measured 0.5), and the mean absolute error was 0.18 eV (20% of the mean size) in rev-vdW-DF2, 0.33 (37%) in r²SCAN+rVV10, 0.18 (21%) in optB88-vdW and 0.27 (30%) in RPBE. These are too few for a pass.", "A lower arrangement may exist. A fragment that is no step's reactant has seldom had such a start.", "Of 161 random states and tops on covered faces, a search twice as long from another seed found one lower by over 0.1 eV for 29 (18%), by 1.12 eV at most, and only a higher one for 25. It found one for 1 of the 2 that had none.", "In 14 random cases with no spin in the narrower cells, VASP's r²SCAN+rVV10 gave the saddles' heights over their two ends within 0.008 eV of this program's on average (1.0% of their mean size), and 0.04 eV at worst."], "search": "The learned potential PET-MAD relaxed 72 starts, and then 32 changes to the lowest. Another learned potential relaxed the lowest again. DFT relaxed 5 of the proposed structures.", "reaction": "NO(g) → NO*", "its_energy_eV": {"covered": {"rev-vdW-DF2": -2.3, "r²SCAN+rVV10": -2.45, "optB88-vdW": -2.18, "RPBE": -1.03, "range": "1.42 eV, 71% of their mean size (0.27 eV without RPBE)", "signs": "agree"}, "clean": {"rev-vdW-DF2": -3.82, "r²SCAN+rVV10": -3.96, "optB88-vdW": -3.8, "RPBE": -2.97}}, "rise_from_the_clean_face_eV": {"rev-vdW-DF2": 1.53, "r²SCAN+rVV10": 1.51, "optB88-vdW": 1.62, "RPBE": 1.93, "range": "0.42 eV, 25% of their mean size (0.11 eV without RPBE)", "signs": "agree"}, "in_rev-vdW-DF2": {"bonded": "N to 3 Mo; O to 2 Mo", "bonded_on_the_clean_face": "N to 3 Mo; O to 2 Mo", "bonds_to_the_slab_Å": {"N1–Mo(s)": [2.02, 2.09, 2.14], "O2–Mo(s)": [2.1, 2.17]}, "own_bonds_Å": {"N1–O2": 1.42}, "bader_charge_e": -1.33, "bader_charges_e": {"N1": -0.68, "O2": -0.65}, "work_function_eV": {"the_layer_alone": 4.63, "with_it": 4.7}, "wavenumbers_cm-1": "268 340 377 425 540 817", "to_the_nearest_spectators_Å": ["O2–Cl(l) 2.87", "O2–Cl(l) 2.94", "N1–Cl(l) 3.13"], "structure_Å": "N1 0.00 0.00 0.86; O2 -0.50 1.23 1.36; Mo(s) 1.65 -0.91 -0.03; Mo(s) 0.70 1.65 -0.31; Mo(s) -1.15 -1.08 -0.39; Mo(s) -2.01 1.62 -0.15; Cl(l) 1.93 2.70 1.72; Cl(l) -3.37 0.69 1.72; Cl(l) -1.77 -2.44 1.73"}, "run_times": ["a search for a fragment's layers with the learned potential PET-MAD (80 atoms): 1,005 s on 16 vCPUs (AMD EPYC).", "anneals by molecular dynamics, and relaxations with a learned potential, and not DFT (74 atoms): 76 s on one shared H100.", "relaxations with a learned potential, and not DFT, 2 runs (74 to 76 atoms): 2 s each on one shared H100.", "rev-vdW-DF2 relaxation of a slab in our DFT code, 10 runs (74 to 76 atoms): 46 to 198 s each on 16 vCPUs (AMD EPYC, Intel Xeon).", "rev-vdW-DF2 single point on a slab in our DFT code, with a search for lower electronic states, 4 runs (74 to 76 atoms): 24 to 476 s each on 16 vCPUs (AMD EPYC, Intel Xeon).", "a search for a fragment's poses with the learned potential PET-MAD (66 atoms): 90 s on 16 vCPUs (AMD EPYC).", "a search for a fragment's poses among spectators with the learned potential PET-MAD (76 atoms): 368 s on 16 vCPUs (Intel Xeon).", "r²SCAN+rVV10 single point on a slab in our DFT code, with a search for lower electronic states, 2 runs (74 to 76 atoms): 142 to 188 s each on 16 vCPUs (AMD EPYC).", "optB88-vdW single point on a slab in our DFT code, with a search for lower electronic states, 2 runs (74 to 76 atoms): 40 s each on 16 vCPUs (AMD EPYC).", "RPBE single point on a slab in our DFT code, with a search for lower electronic states, 2 runs (74 to 76 atoms): 28 to 62 s each on 16 vCPUs (AMD EPYC, Intel Xeon).", "rev-vdW-DF2 force constants of an adsorbate by finite differences in our DFT code (76 atoms): 462 s on 16 vCPUs (Intel Xeon)."]}